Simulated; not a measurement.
{"formula": "BaHo2PdO5", "space_group": "P4/mbm", "property": "elastic stiffness", "method": {"name": "r²SCAN, from the stresses under strains of about 1% with the atoms relaxed, at 0 K", "program": "our DFT code", "known_error": "In our tests of r²SCAN on semiconductors and insulators without moments, the bulk modulus was typically 6% from the measured one (167 crystals), and the shear modulus 4%, mostly too high (57)."}, "notes": ["The constants are the independent ones, in Voigt's notation, with x along a and y in the plane of a and b.", "The first three moduli are a polycrystal's, as Hill's means of Reuss's and Voigt's bounds, and they give the sound speeds and the Debye temperature. The hydrostatic bulk modulus is a single crystal's, in the limit of zero pressure. The minimum conductivity is Cahill's estimate of what vibrations alone would carry in the same solid fully disordered, at high temperature, and isn't the crystal's.", "An elastically stable crystal can still have unstable vibrations.", "With 4f held in the core, any softening from those electrons' order or their response to a strain is left out. In our tests on 19 such crystals of trivalent lanthanides, eight of them elements, the bulk modulus was typically 4% from the measured one.", "The remaining notes are on the crystal's structure and ground state.", "Ho is calculated as trivalent, with its 4f electrons held in the core, so their moment and levels are left out. Its PAW file is pslibrary's, regenerated with an added f projector that was set by agreement with VASP.", "The gap in r²SCAN is usually too narrow, but the 4f levels that are left out, above all Pr's and Tb's, can really lie inside a wide gap, and make the real one narrower still."], "values": {"bulk_modulus_GPa": 153, "shear_modulus_GPa": 72.9, "young_modulus_GPa": 189, "poisson_ratio": 0.29, "elastically_stable": true, "elastic_constants_GPa": {"C11": 226, "C12": 127, "C13": 89.9, "C33": 309, "C44": 69.2, "C66": 85.1}, "density_g_per_cm3": 8.84, "hydrostatic_bulk_modulus_GPa": 152, "bulk_modulus_bounds_GPa": [152, 153], "shear_modulus_bounds_GPa": [70.7, 75.0], "universal_anisotropy_index": 0.31, "bulk_over_shear_modulus": 2.09, "young_moduli_along_x_y_z_GPa": [149, 149, 264], "linear_compressibilities_along_x_y_z_per_TPa": [2.35, 2.35, 1.87], "longitudinal_sound_speed_km_per_s": 5.31, "transverse_sound_speed_km_per_s": 2.87, "mean_sound_speed_km_per_s": 3.2, "debye_temperature_K": 399, "minimum_lattice_thermal_conductivity_W_per_m_K": 1.1}, "structure": {"cell": {"a": 6.48, "c": 5.847}, "sites": [["Ba", "2a", 0, 0, 0], ["Ho", "4h", 0.1731, 0.6731, 0.5], ["Pd", "2d", 0, 0.5, 0], ["O", "2b", 0, 0, 0.5], ["O", "8k", 0.3592, 0.8592, 0.2603]], "relaxed_in": "r²SCAN", "starting_structure": "a measured one from the Crystallography Open Database"}, "ground_state": {"method": "r²SCAN", "program": "our DFT code", "energy_above_hull_meV_per_atom": 3, "magnetic_order_without_4f_moments": "none"}, "run_times": {"this_property": ["Our DFT code, r²SCAN relaxation in a fixed cell for the elastic constants, 5 runs (18 atoms, 5×5×5 k-mesh): from 10 s (1 step) to 22 s (4 steps) on 16 vCPUs (AMD EPYC), summing to 91 s."]}}